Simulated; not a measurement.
{"formula": "Y2RhGa2", "space_group": "C2/m", "property": "optical response and colour of a metal", "method": {"name": "r²SCAN", "program": "dft", "known_error": "In our tests on 21 metals, its reflectance near 633 nm missed the measured one by 4 percentage points in the median, but by 19 to 28 in copper, TiN and AuAl₂, and in an earlier test by 38 in VN."}, "notes": ["The spectrum is that of independent particles, without local fields or spin–orbit coupling. The free electrons' damping isn't calculated, but taken as 0.1 eV. The transitions between bands are smeared by 0.1 eV, and their lifetimes, which would smooth peaks and dips, are left out.", "A reflectance is a flat surface's at normal incidence, and the colour is that of its mirror reflection in daylight. They and ε are means over polarisations. The film is free-standing and has that mean ε, and the sunlight is AM1.5G. The sphere is far smaller than the wavelength, and a value for a range is a mean over photon energy.", "The lowest plasmon is taken as the first energy at which ε₁ rises through zero with an ε₂ under 2, or under 5 if that zero is sharp. The strongest peak of energy loss can lie far higher. Over 8 eV ε₁ often grazes zero, so the plasmon can be many eV wide, and another zero could have counted. Its energy hasn't been tested against measurement."], "values": {"unscreened_plasma_energy_of_free_electrons_eV": 2.75, "least_unscreened_plasma_energy_over_polarisations_eV": 1.71, "polarisation_of_plasmon_and_onset": "in the direction in which the crystal conducts best", "lowest_plasmon_eV": 13.88, "interband_onset_eV": null, "reflectance_percent": {"450 nm": 47, "550 nm": 50, "633 nm": 53, "650 nm": 53}, "permittivity_at_633_nm": {"ε1": -2.0, "ε2": 17}, "interband_ε2": {"0.5 eV": 49, "0.75 eV": 44, "1 eV": 35, "1.25 eV": 30, "1.5 eV": 21, "2 eV": 16, "3 eV": 8.9, "5 eV": 7.4}, "plasmonic_quality_−ε1/ε2_at_633_nm": 0.12, "colour_CIELAB": {"L*": 76, "a*": 2, "b*": 5, "C*": 5}, "sunlight_absorbed_by_an_opaque_piece_percent": 45, "daylight_through_a_10_nm_film_percent": 31, "width_of_hyperbolic_range_eV": 0.0, "absorption_of_a_small_sphere_in_water_um2_per_um3": {"400 to 700 nm": 21, "700 to 1350 nm": 5.9}, "mean_interband_ε2_from_800_to_2500_nm": 36}, "structure": {"cell": {"a": 10.874, "b": 4.236, "c": 10.384, "beta": 117.96}, "sites": [["Y", "4i", 0.0061, 0, 0.3287], ["Y", "4i", 0.1868, 0, 0.1159], ["Rh", "4i", 0.2751, 0, 0.6369], ["Ga", "4i", 0.3549, 0, 0.4405], ["Ga", "4i", 0.4834, 0, 0.1159]], "relaxed_in": "r²SCAN", "starting_structure": "a calculated one from the Alexandria database"}, "ground_state": {"method": "r²SCAN", "program": "dft", "energy_above_hull_meV_per_atom": 18, "magnetic_order": "none"}, "notes_on_the_results": {"notes": ["The free electrons' plasma energy is 2.75 eV (3.6 along b, 2.6 at 15° from a and 1.7 at 13° from c). The plasmon is given for light polarised in the direction in which the crystal conducts best. That polarisation's ε₁ first rises through zero at 3.82 eV, but with an ε₂ of 6.4 that is too damped to count as a plasmon. The lowest zero that is sharp, or has little loss, is the plasmon at 13.88 eV.", "For light polarised in the direction in which the crystal conducts best, the ε₂ of the transitions between bands is already over 1 at 0.3 eV, the lowest energy that is looked at, so no onset is given. A clear window, in which it stays under 1 just above the plasmon, is looked for only where the plasmon lies under 5 eV.", "At 633 nm, by axis, ε is −4.4 + 19i along b, −2.8 + 16i at 48° from a and 1.2 + 15i at 20° from c. Depending on the polarisation, the reflectance runs from 48 to 58%, a contrast of 10 points.", "The absorption of a small sphere of it in water has no strong, clear peak between 0.5 and 5 eV, but rises to 54 μm² per μm³ by 5 eV. The sphere's plasmon needs ε₁ near −3.5 and a small ε₂.", "From 1.68 eV to 4.36 eV, ε₁ is negative for one polarisation and positive for another, and that is the widest of several such stretches. But to count as hyperbolic it has to be larger in size than ε₂ in both, and no such range is 0.05 eV wide. Within that stretch it comes nearest at 2.56 eV, where ε is −4.6 + 12i along b and 3.7 + 11i at 12° from a."]}, "run_times": {"this_property": ["r²SCAN single point with independent-particle optics (10 atoms, 300 k-points, 157 bands, k·p interpolation between the k-points): 54 s on 16 vCPUs (AMD EPYC)."]}}